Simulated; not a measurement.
{"formula": "YAlF6", "space_group": "Fm-3m", "property": "point defect", "of": {"defect": "F vacancy"}, "method": {"name": "DD-RSH-CAM supercell at one k-point, with the atoms held where r²SCAN left them after a search in PBEsol, and corrected for its size", "program": "VASP 6.6.1, with our DFT code for the band gap and the permittivities, and pydefect 0.10.1 for the correction", "known_error": "Seven anion vacancies' levels were 0.2 eV from measured ones on average."}, "notes": ["A charge more negative than −1 would be unusual for this defect, and isn't counted.", "In our tests on seven alkali halides, DD-RSH-CAM's gap was within 0.45 eV of the measured one in five, and 0.8 and 1.3 eV too wide in the two fluorides. So this gap may be too wide, and levels may lie nearer one edge or both than is given.", "The remaining notes are on the crystal's structure and ground state.", "The gap of a halide in r²SCAN is typically 25 to 35% too narrow, by our tests."], "caution": "Some of these results are doubtful; see the notes after them.", "structure": {"cell": {"a": 7.949}, "sites": [["Y", "4a", 0, 0, 0], ["Al", "4b", 0.5, 0.5, 0.5], ["F", "24e", 0.273, 0, 0]], "relaxed_in": "r²SCAN", "starting_structure": "a calculated one from the Alexandria database"}, "values": {"host_band_gap_eV": 14.46, "stable_charges": [1, 0, -1], "further_charges_may_be_stable": true, "transition_levels": [{"charges": "+1/0", "above_valence_band_eV": 10.82, "below_conduction_band_eV": 3.64}, {"charges": "0/-1", "above_valence_band_eV": 11.97, "below_conduction_band_eV": 2.49}]}, "ground_state": {"method": "r²SCAN", "program": "our DFT code", "energy_above_hull_meV_per_atom": 43, "magnetic_order": "none"}, "notes_on_the_results": {"notes": ["Charges from +1 to −3 were calculated, in a supercell of 48 atoms whose images lie 9.7 Å apart. There, at one mean-value k-point, away from Γ, VASP relaxed 15 defect structures with PBEsol, and then, with r²SCAN, the best at each charge that the defect held. A relaxation stops, often at its first step in the second functional, once it is predicted to gain under 4 meV more in the first or 8 meV in the second, and that gain is counted. One that runs out of steps may have up to 50 meV left. The size correction (after Kumagai and Oba) uses a static permittivity of 5.1.", "VASP then ran DD-RSH-CAM on five of the defect's structures and on the perfect cell, with the atoms held. Those are the states that were stable in r²SCAN or might become so, and the hybrid hasn't tested any other charge. The valence-band top is the perfect cell's highest level, moved by r²SCAN's step from its k-point to the true top, and the gap of 14.5 eV is DD-RSH-CAM's by our DFT code. DD-RSH-CAM's share of exact exchange falls from 100% at short range to 53% at long range, which is the inverse of the crystal's electronic permittivity, and is half way between at 0.3 Å.", "As the Fermi level rises through the gap, the defect's charge seems to go from +1 to 0, then −1, then −2. (+1/0) lies 10.82 eV above the valence-band top and 3.64 eV below the conduction-band bottom. (0/−1) lies 11.97 eV above the valence-band top and 2.49 eV below the conduction-band bottom. (−1/−2) isn't settled, and came out 14.39 eV above the valence-band top and 0.08 eV below the conduction-band bottom.", "Counting from the valence-band top, the study from r²SCAN's energies, in HSE06's gap of 9.6 eV, has (+1/0) at 7.08 eV; (0/−1) at 8.26 eV. That puts (+1/0) 2.48 eV and (0/−1) 1.31 eV below HSE06's conduction-band bottom.", "At a charge of +1, its nearest Al (at first 1.80 Å away) moves about 0.15 Å outwards, and its nearest Y (at first 2.17 Å away) moves about 0.15 Å outwards. At a charge of 0, with one unpaired electron and 74% of the atoms' spin on one Y and one Al, its nearest Al (at first 1.80 Å away) moves about 0.05 Å inwards, and its nearest Y (at first 2.17 Å away) moves about 0.05 Å inwards. At a charge of −1, its nearest Al (at first 1.80 Å away) moves about 0.65 Å inwards, and its nearest Y (at first 2.17 Å away) moves about 0.15 Å inwards. At a charge of −2, with one unpaired electron and 54% of the atoms' spin on one Y, its nearest Al (at first 1.80 Å away) moves about 0.6 Å inwards, and its nearest Y (at first 2.17 Å away) moves about 0.3 Å inwards.", "At a charge of −3, DD-RSH-CAM leaves a force of 0.8 eV/Å, net of any in the perfect cell, on an atom of a localised state that misses being stable by 0.10 eV, so that state might gain up to some tenths of an eV by relaxing.", "That near the conduction-band bottom, and at so high a charge, (−1/−2) may not lie in the gap at all, given the error of the correction for the cell's size. At a charge of −2 the defect has more electrons than its kind usually holds. The extra electrons may be trapped on the host's atoms beside it, and no run shows whether they would be lower if trapped far away."]}, "run_times": {"this_property": ["Our DFT code, r²SCAN DFPT permittivity and Born charges with their ground state (8 atoms, 4×4×4 k-mesh, further k-points of its own for the field's response): 13 s on 4 vCPUs (Intel Xeon).", "Our DFT code, RPA@r²SCAN dielectric matrix at one q-point with its ground state (8 atoms, 4 k-points, 1,127 empty bands, 150 eV screening cutoff): 23 s on 16 vCPUs (Intel Xeon).", "Our DFT code, DD-RSH-CAM single point (8 atoms, 4×4×4 k-mesh): 9 s on 16 vCPUs (Intel Xeon).", "Our DFT code, r²SCAN single point (8 atoms, 4×4×4 k-mesh): 6 s on 4 vCPUs (Intel Xeon).", "Our DFT code, HSE06 single point (8 atoms, 4×4×4 k-mesh): 13 s on 16 vCPUs (Intel Xeon).", "Our DFT code, r²SCAN single point with band energies (8 atoms, 5×5×5 k-mesh, bands at 4 k-points): 6 s on 4 vCPUs (Intel Xeon).", "Our DFT code, r²SCAN DFPT Γ-point phonons, permittivity and Born charges with their ground state (8 atoms, 4×4×4 k-mesh, further k-points of its own for the field's response): 30 s on 4 vCPUs (Intel Xeon).", "pydefect, finite-size charge corrections, 21 runs: 2 to 4 s each on 4 vCPUs (AMD EPYC), summing to 53 s.", "Its runs, timed or not, include those on the perfect crystal, and the semilocal search for the defect's structures."]}}